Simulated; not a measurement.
{"formula": "Sr2Pb3SnSe6", "space_group": "C2/m", "property": "relaxed structure and formation energy", "method": {"name": "r²SCAN+rVV10", "program": "dft"}, "notes": ["A learned potential took the relaxation's first steps, and DFT finished it. No distortion of lower symmetry was looked for, except any that an order of spins or orbitals brings, so the crystal may be unstable against one.", "The values with spin–orbit coupling rest on a further run, with no atom moved. All the others leave it out. In our tests on four compounds of Pb, formation energies lay 0.12 eV per atom below measured enthalpies on average without the coupling, and 0.03 below with it.", "The hull is built from a list of measured and predicted phases of these elements, in the same method. Most of those were relaxed by a learned potential and then loosely by DFT, which in a few left the potential's cell as it was.", "Without spin–orbit coupling, which lowers free atoms of Tl, Pb, Bi and Po, the cohesive energy is too high.", "A label such as Pb1 counts that element's sites, in the structure's order.", "The formation energy is relative to fcc Sr (ferromagnetic in r²SCAN+rVV10, unlike the real metal; the moments lower that metal by about 8 meV per Sr atom), fcc Pb, grey Sn and trigonal Se.", "Our list of phases has no other structure of this formula, so none was compared.", "Without spin–orbit coupling, the gap in r²SCAN+rVV10 of a compound of Pb, Bi or Po can be far wider than the real one, as it is in PbTe and Bi₂Te₃.", "With spin–orbit coupling a gap in r²SCAN+rVV10 is usually too narrow, so it needn't be nearer the real one than the gap without."], "structure": {"cell": {"a": 18.993, "b": 4.35, "c": 8.721, "beta": 103.29}, "sites": [["Sr", "4i", 0.3347, 0, 0.1686], ["Pb", "2a", 0, 0, 0], ["Pb", "4i", 0.333, 0, 0.6661], ["Sn", "2c", 0, 0, 0.5], ["Se", "4i", 0.1638, 0, 0.5814], ["Se", "4i", 0.1667, 0, 0.0833], ["Se", "4i", 0.4991, 0, 0.744]], "relaxed_in": "r²SCAN+rVV10", "before_relaxation": {"source": "a calculated one from the Alexandria database", "space_group": "C2/m", "cell": {"a": 19.187, "b": 4.396, "c": 8.811, "beta": 103.26}, "sites": [["Sr", "4i", 0.3347, 0, 0.1691], ["Pb", "2a", 0, 0, 0], ["Pb", "4i", 0.3329, 0, 0.6668], ["Sn", "2c", 0, 0, 0.5], ["Se", "4i", 0.1639, 0, 0.5813], ["Se", "4i", 0.1667, 0, 0.0826], ["Se", "4i", 0.4993, 0, 0.7439]]}}, "values": {"formation_energy_eV_per_atom": -1.186, "energy_above_hull_meV_per_atom": 27, "cohesive_energy_eV_per_atom": 3.93, "band_gap_eV": 0.95, "gap_is_direct": true, "least_direct_gap_eV": 0.95, "density_g_per_cm3": 6.58, "volume_Å3_per_atom": 29.22, "magnetic_order": "none", "formation_energy_with_spin_orbit_eV_per_atom": -1.128, "band_gap_with_spin_orbit_eV": 0.74, "least_direct_gap_with_spin_orbit_eV": 0.74, "dimensions_of_bonding": 3, "is_polar": false, "nearest_neighbours_Å": {"Sn–Se": 3.03, "Pb–Se": 3.07, "Sr–Se": 3.07}, "neighbours": {"Sr": "6 Se (3 at 3.07, 2 at 3.09 and 1 at 3.11 Å) [SrSe₆ octahedron]", "Pb1 and Pb2": "6 Se at 3.07 to 3.13 Å [PbSe₆ octahedron]", "Sn": "6 Se (2 at 3.03 and 4 at 3.05 Å) [SnSe₆ octahedron]", "Se1": "1 Sn at 3.03 Å, 2 Sr at 3.07 Å and 3 Pb (2 at 3.08 and 1 at 3.13 Å)", "Se2": "3 Pb at 3.08 Å and 3 Sr (2 at 3.09 and 1 at 3.11 Å)", "Se3": "2 Sn at 3.05 Å, 3 Pb (1 at 3.07 and 2 at 3.11 Å) and 1 Sr at 3.07 Å"}, "lowest_mixture_of_other_formulas": [{"formula": "SrPbSe2", "space_group": "P4/mmm", "share_of_atoms": 0.667, "formation_energy_eV_per_atom": -1.533, "structure_is_from": "Alexandria"}, {"formula": "PbSe", "space_group": "Fm-3m", "share_of_atoms": 0.167, "formation_energy_eV_per_atom": -0.669, "structure_is_from": "the Materials Project"}, {"formula": "SnSe", "space_group": "Pnma", "share_of_atoms": 0.167, "formation_energy_eV_per_atom": -0.478, "structure_is_from": "the Materials Project"}], "energy_above_that_mixture_meV_per_atom": 27}, "notes_on_the_results": {"notes": ["Through its 6 Se, Sr shares edges with 4 Sr, 6 Pb and 2 Sn, and corners with 6 Pb. Through its 6 Se, Pb1 shares edges with 4 Sr, 6 Pb and 2 Sn, and corners with 2 Sr and 4 Sn. Through its 6 Se, Pb2 shares edges with 4 Sr, 6 Pb and 2 Sn, and corners with 5 Sr and 1 Sn. Through its 6 Se, Sn shares edges with 4 Sr, 6 Pb and 2 Sn, and corners with 6 Pb.", "No moments survive from a start with parallel spins.", "The band gap is direct, at the zone-boundary point k = (1, 0, 0). Here k is in the reciprocal axes of the conventional cell."], "on_the_method": {"known_error": "On compounds with a large volume per atom in our tests, it missed measured formation enthalpies by 0.06 eV per atom and volumes by 1.7% on average. Its competing phases and elements may have used any of our builds. Put on one zero, their energies agreed within 0.13 meV per atom in nine of ten, but about one magnetic run in fifty ended in another state."}}, "run_times": {"relaxation_and_ground_state": ["The learned potential PET-MAD, first guess at the structure, which DFT may not use (12 atoms): 20 s on 4 vCPUs (Intel Xeon).", "r²SCAN+rVV10 single point, 2 runs (12 atoms): 13 s (24 k-points) and 19 s (36 k-points, spin-polarised) on 4 vCPUs (Intel Xeon).", "r²SCAN+rVV10 single point (12 atoms, 135 k-points): 11 s on 16 vCPUs (Intel Xeon).", "r²SCAN+rVV10 relaxation, 2 runs (12 atoms): 9 s (36 k-points, 6 steps) and 19 s (60 k-points, 5 steps) on 16 vCPUs (Intel Xeon).", "r²SCAN+rVV10 single point with band energies, 3 runs (12 atoms, 36 k-points): from 6 s (bands at 30 k-points) to 14 s (bands at 65 k-points) on 16 vCPUs (Intel Xeon), summing to 32 s.", "r²SCAN+rVV10 single point with band energies (12 atoms, 36 k-points, bands at 15 k-points): 22 s on 4 vCPUs (Intel Xeon).", "r²SCAN+rVV10+SOC single point with band energies, 2 runs (12 atoms, 24 k-points): 10 s (bands at 10 k-points) and 16 s (with a search for the band edges over many further k-points) on 16 vCPUs.", "Together these used 31 vCPU-minutes."]}}